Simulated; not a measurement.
{"formula": "V2Se", "space_group": "C2/m", "property": "orbital make-up of the electronic states", "method": {"name": "r²SCAN, with Löwdin's projections of the states", "program": "our DFT code", "known_error": "In our tests on 61 crystals, our DFT code and VASP agreed within 0.05 eV on a centre and 1 point on a share nine times in ten, but another choice of orbitals often changes a share by 10 to 60% of itself, and typically moves a centre by 0.1 eV, or by 0.3 for an early metal's d and 0.7 for a metal's p."}, "notes": ["Our DFT code projects the states on free atoms' orbitals, made orthogonal by Löwdin's method, and our own script averages over energy, so counts and shares are approximate.", "A shell's centre is the mean energy of the middle 80% of its filled states, over all its element's atoms, and its marks are the means around their 10% and 90% points. Its count includes its share of the bonds, so a formally empty shell has one too.", "Energies are from the Fermi level, and states are counted down to −17 eV. A shell may have gaps between its marks, so its centre is a mean and needn't be a level. Weight in a distant band can pull a mark far out, and the centre too.", "Densities of states are of both spins, and are converged to about 5%, except beside narrow peaks and in dips. Those at the Fermi level are averaged over about 0.1 eV, so beside a steep edge they take in its tail.", "The rest of the states lies in shells that aren't named, such as most elements' outer s, or in no orbital, as between the atoms. Most metals' empty p shells aren't projected on, so their neighbours' counts and shares take in part of that weight.", "These states are calculated without spin–orbit coupling, which would split Se 4p.", "The remaining notes are on the crystal's structure and ground state.", "r²SCAN can give a metal moments that are too large, or that the real one lacks, and can choose the wrong order.", "r²SCAN's large moments on V made several metals' volumes over 5% too large in our tests."], "structure": {"cell": {"a": 13.33, "b": 3.294, "c": 8.713, "beta": 86.57}, "sites": [["V", "4i", 0.0834, 0, 0.0871], ["V", "4i", 0.2104, 0, 0.3618], ["V", "4i", 0.2618, 0, 0.883], ["V", "4i", 0.4099, 0, 0.1451], ["Se", "4i", 0.1489, 0, 0.6435], ["Se", "4i", 0.4278, 0, 0.6973]], "relaxed_in": "r²SCAN", "starting_structure": "a calculated one from the Alexandria database"}, "values": {"filled_shells": {"V 3d": {"electrons_per_atom": 4.0, "centre_eV": -1.63, "lower_mark_eV": -4.5, "upper_mark_eV": -0.4}, "Se 4p": {"electrons_per_atom": 4.5, "centre_eV": -4.82, "lower_mark_eV": -6.6, "upper_mark_eV": -2.3}}, "states_at_the_fermi_level_per_eV_per_atom": 0.5, "mean_states_per_eV_per_atom_in_ranges_from_the_fermi_level": {"−1.5 to 0 eV": 1.02, "−0.3 to 0 eV": 0.73, "0 to 0.3 eV": 0.31, "0 to 1.5 eV": 0.71}, "shares_at_the_fermi_level_percent": {"V 3d": 89, "Se 4p": 7, "the rest": 4}, "states_at_the_fermi_level_per_eV_per_atom_of_its_element": {"V 3d": 0.67, "Se 4p": 0.1}}, "ground_state": {"method": "r²SCAN", "program": "our DFT code", "energy_above_hull_meV_per_atom": 115, "magnetic_order": "antiferromagnetic"}, "notes_on_the_results": {"notes": ["Within 1.5 eV of the Fermi level the density of states, per eV and atom and averaged over about 0.1 eV, is highest (1.40) at −1.40 eV. It stays above half of that from −2.12 to −0.12 eV, which reaches beyond those 1.5 eV. Within 1.5 eV of the Fermi level it is lowest (0.18) at +0.30 eV."]}, "run_times": {"this_property": ["Our DFT code, r²SCAN single point with density of states (24 atoms, 132 k-points, 800-point k-mesh for the density of states, spin-polarised): 18 min on 16 vCPUs (AMD EPYC)."]}}